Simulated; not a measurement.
{"material": "amorphous Al₆₂B₃₈ oxynitride with 49% N", "family": "silicate glasses and oxynitrides", "design": {"base": "Al", "second": "B", "second_percent": 38, "third": null, "third_percent": 0, "fourth": null, "fourth_percent": 0, "nitrogen": 49}, "nominal_atomic_percent": {"Al": 28.12, "B": 17.23, "N": 26.78, "O": 27.87}, "method": "One cell of this glass, which learned potentials quenched from the melt and DFT then relaxed. One cell's values scatter about the glass's. Springs kept the hot anions from pairing. So fast a quench leaves more disorder than a real glass has, and the composition may really crystallise or unmix. VASP then calculated the cells in r²SCAN+rVV10 at one k-point, without spin. A cell counts as relaxed if no force is over 0.15 eV/Å. A learned potential proposes how the ions follow a strain or a field, and directions in which it slides are pinned. That can leave one cell's modulus a fifth too high. The moduli are Voigt's averages, an upper bound. Neighbours are counted within 1.32 times the cation's usual distance to its three nearest anions, and their means are over the cations. The mean bond length averages each kind of bond's median. The formation energy is from the elements' crystals and molecules, whose runs had their own cutoff and k-meshes, with no correction. The electrons' responses are plain r²SCAN's. The spectrum is of independent electrons on a finer mesh, with the empty bands raised by HSE06's shift. Tauc's line is fitted where α is 30,000 to 200,000 per cm, and no gap is given where it ends well below the cells' lowest transitions. The index is at 633 nm, from ε∞ in a finite field, with that spectrum's dispersion.", "check_against_measurements": {"summary": "Against measurements on dense films and bulk glasses of oxides and oxynitrides, this method's mean error, and its root-mean-square error in a change, were: density 1% low and 5% (45 cases); Young's modulus 18% low and 21% (29 cases); index 1% high and 3% (34 cases); dielectric constant κ 3% low and 37% (76 cases); Tauc gap 13% low and 23% (31 cases, and 1 with no value). Over amorphous materials of all sorts, they were 1% high and 2% for 50 bond lengths, and 1% high and 13% for 53 coordination numbers. No formation energy or thermal conductivity was compared.", "properties": {"density": {"bar": "met", "least_change_taken_as_resolved": "12%"}, "Young's modulus": {"bar": "missed, with an error in a change of 21% (23% among films), against a bar of 11% and 64% for predicting no change", "least_change_taken_as_resolved": "26%"}, "refractive index": {"bar": "missed, with an error in a change of 4.1% among films, against a bar of 3.5% and 19% for predicting no change", "least_change_taken_as_resolved": "7%"}, "dielectric constant κ": {"bar": "missed, with an error in a change of 37% (45% among films), against a bar of 15% and 90% for predicting no change", "least_change_taken_as_resolved": "45%"}, "Tauc gap": {"bar": "missed, with an error in a change of 23%, against a bar of 9% and 39% for predicting no change", "least_change_taken_as_resolved": "26%"}, "mean bond length": {"bar": "missed, with an error in a change of 2.7% among films, against a bar of 2% and 22% for predicting no change", "least_change_taken_as_resolved": "4%"}, "mean coordination number": {"bar": "missed, with an error in a change of 13% (15% among films), against a bar of 10% and 69% for predicting no change", "least_change_taken_as_resolved": "17%"}}}, "caution": "Some of these results are doubtful; see the notes after them.", "atoms_in_the_cell": {"Al": 27, "B": 17, "N": 26, "O": 27}, "density_g_per_cm3": 2.82, "youngs_modulus_gpa": 174.385, "mean_coordination": 3.705, "mean_bond_length_angstrom": 1.713, "formation_energy_ev_per_atom": -2.048, "static_dielectric_constant": 7.725, "refractive_index": 1.839, "tauc_gap_ev": 5.04, "bulk_modulus_gpa": 131.197, "shear_modulus_gpa": 68.201, "electronic_dielectric_constant": 3.301, "hse06_gap_between_levels_at_gamma_ev": 3.966, "failures": [], "structure_from_the_learned_potential": {"cubic_cell_side_angstrom": 10.016, "positions_angstrom": {"Al": [[9.867, 3.903, 1.348], [4.917, 8.159, 8.327], [9.688, 7.528, 3.199], [6.414, 3.722, 6.1], [4.877, 2.465, 2.014], [1.141, 4.01, 6.43], [0.849, 2.065, 9.278], [3.814, 2.573, 9.388], [5.255, 6.348, 3.648], [6.768, 3.383, 9.707], [3.231, 0.534, 3.421], [8.422, 0.134, 3.606], [0.334, 8.931, 9.47], [2.444, 10.0, 7.688], [3.111, 9.98, 0.475], [6.308, 8.581, 5.573], [4.576, 7.228, 0.839], [6.745, 0.894, 7.703], [2.223, 6.772, 8.044], [6.493, 8.919, 2.536], [1.206, 0.028, 4.844], [8.299, 8.869, 7.219], [6.042, 1.478, 4.608], [9.83, 1.566, 6.36], [7.32, 6.366, 9.541], [8.665, 3.927, 4.431], [3.363, 7.983, 5.552]], "B": [[3.576, 5.013, 2.43], [1.558, 8.603, 2.396], [0.84, 6.52, 5.556], [3.783, 4.627, 5.069], [7.139, 4.592, 2.034], [2.213, 3.211, 1.516], [7.806, 2.688, 2.288], [7.964, 4.963, 7.313], [0.952, 6.605, 0.706], [5.856, 0.825, 0.286], [1.076, 2.711, 3.8], [8.958, 1.253, 0.927], [4.506, 1.767, 7.012], [8.422, 6.4, 5.428], [7.81, 9.181, 0.45], [9.655, 6.67, 7.738], [4.57, 5.337, 8.957]], "N": [[6.61, 9.83, 4.24], [8.467, 4.005, 2.59], [8.398, 1.38, 2.297], [7.945, 5.076, 5.834], [0.789, 5.955, 6.968], [4.458, 1.296, 0.665], [1.649, 0.22, 9.318], [9.754, 8.104, 7.895], [2.665, 9.431, 2.115], [2.198, 2.937, 0.149], [3.506, 1.56, 7.808], [1.182, 3.31, 2.51], [6.505, 9.723, 0.9], [0.204, 3.101, 4.991], [9.666, 6.471, 4.702], [6.51, 3.148, 1.77], [0.88, 7.449, 1.851], [3.262, 8.254, 7.375], [5.685, 1.882, 6.389], [3.775, 5.308, 3.776], [6.344, 9.067, 7.401], [9.017, 9.911, 0.326], [6.427, 1.643, 9.261], [9.367, 2.461, 0.245], [8.492, 5.943, 8.157], [5.448, 6.516, 9.22]], "O": [[5.034, 7.477, 5.084], [3.059, 9.567, 4.871], [1.199, 0.395, 6.545], [8.22, 8.453, 2.922], [0.769, 8.938, 3.552], [5.27, 7.685, 2.422], [6.579, 5.528, 2.901], [7.177, 3.903, 7.779], [0.395, 5.395, 0.594], [0.554, 2.748, 7.59], [1.467, 7.297, 9.592], [7.854, 7.826, 0.213], [7.814, 7.622, 5.787], [4.628, 1.629, 3.551], [7.222, 2.815, 4.725], [8.433, 0.693, 7.189], [1.983, 7.044, 5.103], [3.354, 5.488, 8.397], [1.841, 1.531, 4.014], [4.111, 8.628, 9.876], [9.462, 0.468, 4.924], [2.719, 4.134, 5.732], [3.622, 5.879, 1.391], [7.359, 4.934, 0.54], [4.967, 4.016, 9.308], [3.535, 3.62, 2.036], [5.033, 4.621, 5.669]]}}, "structure_relaxed_by_dft": {"cubic_cell_side_angstrom": 10.02, "positions_angstrom": {"Al": [[9.884, 3.907, 1.35], [4.917, 8.168, 8.328], [9.697, 7.538, 3.203], [6.413, 3.717, 6.097], [4.881, 2.471, 2.021], [1.142, 4.014, 6.431], [0.856, 2.072, 9.277], [3.826, 2.582, 9.401], [5.259, 6.336, 3.663], [6.762, 3.393, 9.688], [3.239, 0.532, 3.428], [8.427, 0.123, 3.614], [0.342, 8.936, 9.453], [2.447, 10.012, 7.689], [3.111, 9.98, 0.478], [6.298, 8.582, 5.572], [4.563, 7.242, 0.843], [6.742, 0.901, 7.702], [2.218, 6.773, 8.044], [6.493, 8.912, 2.54], [1.204, 0.03, 4.845], [8.297, 8.879, 7.211], [6.043, 1.477, 4.612], [9.83, 1.565, 6.362], [7.322, 6.371, 9.552], [8.666, 3.909, 4.435], [3.363, 7.989, 5.554]], "B": [[3.554, 5.033, 2.429], [1.577, 8.593, 2.399], [0.84, 6.52, 5.561], [3.78, 4.627, 5.062], [7.15, 4.579, 2.046], [2.226, 3.222, 1.504], [7.829, 2.679, 2.287], [7.962, 4.961, 7.308], [0.954, 6.605, 0.707], [5.858, 0.828, 0.294], [1.085, 2.72, 3.796], [8.981, 1.244, 0.933], [4.497, 1.776, 7.012], [8.425, 6.404, 5.428], [7.817, 9.19, 0.453], [9.647, 6.673, 7.744], [4.567, 5.348, 8.962]], "N": [[6.604, 9.828, 4.238], [8.485, 4.005, 2.593], [8.426, 1.379, 2.312], [7.952, 5.073, 5.831], [0.782, 5.946, 6.975], [4.45, 1.3, 0.678], [1.65, 0.232, 9.328], [9.749, 8.107, 7.892], [2.694, 9.408, 2.121], [2.201, 2.958, 0.136], [3.505, 1.57, 7.823], [1.206, 3.331, 2.512], [6.517, 9.746, 0.919], [0.214, 3.099, 4.99], [9.671, 6.487, 4.712], [6.527, 3.129, 1.782], [0.893, 7.436, 1.86], [3.259, 8.265, 7.382], [5.679, 1.878, 6.39], [3.753, 5.317, 3.777], [6.339, 9.077, 7.398], [9.032, 9.907, 0.327], [6.403, 1.647, 9.261], [9.386, 2.453, 0.258], [8.476, 5.95, 8.149], [5.445, 6.522, 9.22]], "O": [[5.028, 7.473, 5.085], [3.069, 9.579, 4.882], [1.205, 0.405, 6.545], [8.223, 8.454, 2.926], [0.775, 8.943, 3.553], [5.288, 7.661, 2.42], [6.58, 5.502, 2.931], [7.175, 3.892, 7.778], [0.386, 5.397, 0.59], [0.552, 2.752, 7.587], [1.459, 7.305, 9.591], [7.839, 7.83, 0.224], [7.801, 7.622, 5.782], [4.631, 1.632, 3.555], [7.237, 2.801, 4.738], [8.431, 0.701, 7.196], [1.992, 7.047, 5.119], [3.353, 5.493, 8.392], [1.836, 1.52, 3.99], [4.13, 8.648, 9.877], [9.459, 0.452, 4.939], [2.723, 4.122, 5.734], [3.583, 5.911, 1.39], [7.355, 4.932, 0.535], [4.969, 4.024, 9.316], [3.558, 3.64, 2.019], [5.043, 4.632, 5.651]]}}, "notes_on_the_results": {"known_limit": "Over the 6 cells of amorphous Al₆₂B₃₈ oxynitride with 49% N, 6 of the 100 B atoms have only two neighbours. The learned potential's fast quench often leaves such atoms, so boron's coordination here, and the properties that depend on it, needn't be a real glass's."}, "run_times": ["melt and quench on the learned potential PET-MAD-S 1.6 (with VASP's single points, to correct its pressure), 6 runs (95 to 99 atoms): 6,645 to 11,014 s each on 4 vCPUs (AMD EPYC).", "r²SCAN+rVV10 relaxation in VASP, 6 runs (95 to 99 atoms): 226 to 645 s each on 16 vCPUs (AMD EPYC).", "r²SCAN response to a field in VASP, 4 runs (95 to 99 atoms): 375 to 657 s each on 16 vCPUs (AMD EPYC, Intel Xeon).", "r²SCAN+rVV10 force constants in VASP, 4 runs (95 to 99 atoms): 307 to 679 s each on 16 vCPUs (AMD EPYC, Intel Xeon).", "r²SCAN+rVV10 elastic constants in VASP, 6 runs (95 to 99 atoms): 577 to 1,177 s each on 16 vCPUs (AMD EPYC, Intel Xeon).", "HSE06 levels in VASP, 4 runs (95 to 99 atoms): 73 to 100 s each on 16 vCPUs (AMD EPYC, Intel Xeon).", "r²SCAN optical spectrum in VASP, 4 runs (95 to 99 atoms): 339 to 390 s each on 16 vCPUs (AMD EPYC, Intel Xeon)."]}